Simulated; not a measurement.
{"material": "amorphous Si₃₆Al₃₅Y₂₉ oxide", "nominal_atomic_percent": {"Al": 13.06, "O": 62.69, "Si": 13.43, "Y": 10.82}, "how_its_cells_were_made": "The learned potential PET-MAD-S 1.6 cooled 6 melts of about 100 atoms (starting temperature 3600 to 4000 K) at 79 to 89 K/ps, with its pressure corrected to DFT's, to 45% of their starting temperature, and then to 300 K in a few ps. VASP, in r²SCAN+rVV10 without spin, then relaxed each glass's atoms and volume at 0 K. Springs kept the hot anions from pairing. So fast a quench leaves more disorder than a real glass has, and the composition may really crystallise or unmix.", "cell": "Number 4 of 6. One cell's values scatter about the glass's.", "atoms_in_the_cell": {"Al": 13, "O": 64, "Si": 14, "Y": 11}, "structure": {"method": "A learned potential's quench, last relaxed in r²SCAN+rVV10 by our DFT code.", "cubic_cell_side_angstrom": 10.97, "positions_angstrom": {"Al": [[4.55, 6.6, 6.22], [2.51, 1.84, 7.09], [6.32, 8.88, 6.44], [10.45, 10.06, 2.87], [10.12, 4.79, 10.02], [5.39, 7.71, 3.5], [4.55, 1.99, 9.01], [7.97, 1.47, 10.31], [3.88, 1.15, 3.22], [6.32, 4.45, 8.07], [0.07, 5.84, 4.03], [10.52, 0.93, 7.08], [8.54, 7.65, 4.79]], "O": [[1.05, 0.16, 0.27], [7.75, 7.16, 9.99], [7.68, 10.66, 10.14], [7.12, 2.12, 0.72], [1.1, 9.5, 2.42], [9.53, 10.68, 6.23], [5.4, 9.24, 10.47], [7.78, 2.38, 8.88], [2.73, 1.95, 8.85], [0.13, 5.59, 2.27], [7.28, 3.77, 5.2], [6.59, 9.14, 8.16], [7.23, 8.19, 3.67], [3.8, 7.29, 0.49], [10.25, 3.48, 8.86], [3.58, 7.79, 3.26], [3.42, 5.58, 5.29], [7.83, 4.42, 2.74], [2.35, 0.81, 2.47], [5.07, 1.16, 1.95], [10.1, 8.72, 8.95], [0.95, 4.51, 4.84], [9.31, 2.26, 6.8], [10.6, 0.75, 3.32], [5.49, 8.76, 1.97], [5.29, 3.05, 7.78], [10.41, 6.27, 9.2], [1.6, 7.74, 8.91], [10.8, 0.63, 8.75], [2.48, 5.02, 1.43], [3.33, 2.56, 4.1], [4.66, 2.73, 10.67], [1.47, 5.78, 7.1], [8.12, 4.65, 7.79], [9.31, 9.92, 1.56], [0.56, 4.28, 10.88], [2.77, 3.5, 6.53], [0.93, 9.73, 5.64], [5.68, 5.89, 3.54], [6.49, 5.98, 1.05], [9.57, 3.19, 4.13], [5.06, 8.08, 5.37], [3.22, 5.59, 9.08], [0.99, 1.52, 6.29], [6.27, 10.53, 5.91], [0.57, 2.99, 2.04], [0.36, 8.02, 0.21], [9.9, 7.91, 6.21], [8.61, 4.78, 10.87], [5.4, 3.82, 1.88], [9.67, 9.09, 4.15], [7.84, 0.82, 3.27], [3.22, 9.74, 0.94], [4.08, 10.69, 4.33], [9.21, 5.87, 4.48], [3.85, 0.77, 6.72], [5.63, 5.47, 6.84], [9.6, 1.51, 0.03], [1.06, 7.24, 4.11], [5.45, 0.5, 9.12], [3.4, 7.51, 7.16], [7.47, 7.63, 6.21], [6.17, 5.04, 9.73], [5.66, 1.72, 4.98]], "Si": [[6.26, 10.13, 9.42], [2.1, 4.84, 5.94], [2.44, 6.62, 8.15], [7.35, 5.77, 10.62], [4.9, 0.41, 5.56], [8.46, 4.34, 4.28], [8.88, 3.22, 8.04], [6.37, 5.05, 2.37], [10.36, 9.36, 5.67], [4.47, 8.73, 0.71], [0.17, 7.66, 9.64], [0.97, 4.44, 1.47], [1.95, 10.57, 1.49], [5.55, 2.39, 1.03]], "Y": [[7.85, 1.4, 5.28], [2.61, 8.55, 5.0], [4.15, 5.19, 10.91], [4.88, 3.68, 5.45], [9.25, 2.1, 2.15], [1.88, 7.32, 1.93], [7.31, 9.95, 2.31], [10.08, 10.23, 10.5], [0.77, 2.04, 10.06], [8.63, 7.31, 8.05], [1.1, 2.21, 4.07]]}}, "density": {"method": "The volume that VASP's r²SCAN+rVV10 gave after the learned potential's quench.", "known_error": "It was 4% from the measured density (root mean square) in 45 oxide glasses and dense films.", "g_per_cm3": 3.45}, "thermal_conductivity": {"method": "Calculated by the harmonic theory of Allen and Feldman, in r²SCAN+rVV10 without spin, by our plane-wave PAW DFT code. That relaxed the cell's atoms again at its volume, to 0.003 eV/Å, and found its force constants by perturbation theory, at 500 eV and Γ. They were interpolated to 4×4×4 wavevectors, with the long-ranged forces of the Born charges. A mode's diffusivity sums its couplings to the others by the heat flux, and we gave that sum's delta function a Gaussian's standard deviation of 1.3 meV, which is four spacings of the lower half of the modes. The modes have Bose–Einstein statistics, and the structure is frozen at every temperature. Anharmonicity, the long free paths of sound waves, any electrons' heat and a film's interfaces are left out.", "known_error": "It usually reads low, and it failed its check on films. For about 55 bulk oxide glasses at room temperature, it gave a median 0.8 of the measured value, and 0.65 to 1.1 for eight in ten. About a quarter of those were measured as diffusivities, which we multiplied by our own heat capacities. For 19 oxide and nitride films the median was 0.8 too, but that range was 0.5 to 1.6, and it predicted the changes between one laboratory's films no better than assuming none. In–Zn and In–Ga–Zn oxides read 0.45 to 0.75, and no oxide of Hf or Zr could be checked. Other temperatures are nearly unchecked, and the cold values can be much lower still, as Si₃N₄'s was at 100 K.", "at_300_k_w_per_m_k": 0.825, "along_x_y_and_z_at_300_k_w_per_m_k": [0.86, 0.758, 0.857], "by_temperature_w_per_m_k": {"100 K": 0.407, "150 K": 0.57, "200 K": 0.683, "250 K": 0.765, "300 K": 0.825, "400 K": 0.904, "500 K": 0.952, "600 K": 0.982}}, "dielectric_response": {"method": "Perturbation theory in r²SCAN+rVV10 by our DFT code, on a shifted 2×2×2 mesh, with the ions' part from the harmonic modes at Γ. One soft mode can dominate that part in a cell.", "known_error": "These weren't themselves checked against measurements. In 356 oxide cells both constants were a median 2% above those of a method in VASP, whose static constant erred by about 25% against measured oxides. That one was 1.6 to 1.8 times too high for five of nine films with much La or Zr, and only 0.4 to 0.6 of the four highest measured constants, those of Nb₂O₅, SrTa₂O₆, LaLuO₃ and a bismuth borate.", "electronic_dielectric_constant": 2.85, "static_dielectric_constant": 9.38, "mean_born_charges_e": {"Al": 2.73, "O": -1.87, "Si": 3.15, "Y": 3.63}}, "run_times": ["r²SCAN+rVV10 relaxation, perturbation theory with a field and Allen–Feldman sums in our DFT code (102 atoms): 438 s on 16 vCPUs (AMD EPYC)."]}